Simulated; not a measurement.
{"formula": "Ag2GeAsSe4", "space_group": "P1", "property": "orbital make-up of the electronic states", "method": {"name": "r²SCAN, with Löwdin's projections of the states", "program": "our DFT code", "known_error": "In our tests on 61 crystals, our DFT code and VASP agreed within 0.05 eV on a centre and 1 point on a share nine times in ten, but another choice of orbitals often changes a share by 10 to 60% of itself, and typically moves a centre by 0.1 eV, or by 0.3 for an early metal's d and 0.7 for a metal's p."}, "notes": ["Our DFT code projects the states on free atoms' orbitals, made orthogonal by Löwdin's method, and our own script averages over energy, so counts and shares are approximate.", "A shell's centre is the mean energy of the middle 80% of its filled states, over all its element's atoms, and its marks are the means around their 10% and 90% points. Its count includes its share of the bonds, so a formally empty shell has one too.", "Energies are from the Fermi level, and states are counted down to −12 eV, or −17 for Ge 4s, Ge 4p, As 4s, As 4p and Se 4p. A shell may have gaps between its marks, so its centre is a mean and needn't be a level. Weight in a distant band can pull a mark far out, and the centre too.", "Densities of states are of both spins, and are converged to about 5%, except beside narrow peaks and in dips. Those at the Fermi level are averaged over about 0.1 eV, so beside a steep edge they take in its tail.", "The rest of the states lies in shells that aren't named, such as most elements' outer s, or in no orbital, as between the atoms. Most metals' empty p shells aren't projected on, so their neighbours' counts and shares take in part of that weight.", "These states are calculated without spin–orbit coupling, which would split Se 4p."], "structure": {"cell": {"a": 4.15, "b": 6.698, "c": 6.847, "alpha": 82.23, "beta": 87.66, "gamma": 73.8}, "sites": [["Ag", "1a", 0, 0, 0], ["Ag", "1a", 0.2327, 0.5268, 0.7434], ["Ge", "1a", 0.4754, 0.0393, 0.4986], ["As", "1a", 0.6915, 0.5277, 0.2387], ["Se", "1a", 0.196, 0.7696, 0.3748], ["Se", "1a", 0.4472, 0.2537, 0.1588], ["Se", "1a", 0.6033, 0.725, 0.9078], ["Se", "1a", 0.9566, 0.2446, 0.6519]], "relaxed_in": "r²SCAN", "starting_structure": "a calculated one from the Alexandria database"}, "values": {"filled_shells": {"Ag 4d": {"electrons_per_atom": 9.8, "centre_eV": -3.8, "lower_mark_eV": -4.8, "upper_mark_eV": -2.4}, "Ge 4s": {"electrons_per_atom": 1.8, "centre_eV": -7.16, "lower_mark_eV": -11.8, "upper_mark_eV": -1.1}, "Ge 4p": {"electrons_per_atom": 2.1, "centre_eV": null, "lower_mark_eV": null, "upper_mark_eV": -1.0}, "As 4s": {"electrons_per_atom": 1.9, "centre_eV": -10.71, "lower_mark_eV": -15.0, "upper_mark_eV": -3.1}, "As 4p": {"electrons_per_atom": 2.8, "centre_eV": null, "lower_mark_eV": null, "upper_mark_eV": -1.5}, "Se 4p": {"electrons_per_atom": 4.5, "centre_eV": -3.15, "lower_mark_eV": -6.1, "upper_mark_eV": -0.8}}, "states_at_the_fermi_level_per_eV_per_atom": 0.5, "mean_states_per_eV_per_atom_in_ranges_from_the_fermi_level": {"−1.5 to 0 eV": 0.52, "−0.3 to 0 eV": 0.45, "0 to 0.3 eV": 0.39, "0 to 1.5 eV": 0.084}, "shares_at_the_fermi_level_percent": {"Se 4p": 66, "Ag 4d": 15, "Ge 4s": 6, "Ge 4p": 4, "As 4p": 2, "As 4s": 2, "the rest": 4}, "states_at_the_fermi_level_per_eV_per_atom_of_its_element": {"Ag 4d": 0.29, "Ge 4s": 0.24, "Ge 4p": 0.17, "As 4s": 0.073, "As 4p": 0.097, "Se 4p": 0.67}}, "ground_state": {"method": "r²SCAN", "program": "our DFT code", "energy_above_hull_meV_per_atom": 82, "magnetic_order": "none"}, "notes_on_the_results": {"notes": ["Part of Ge 4p lies far down, among the s bands, which pull its lower mark down to −12.9 eV, and can pull its centre too, which comes out at −4.25 eV, so neither is given as a value.", "Part of As 4p lies far down, among the s bands, which pull its lower mark down to −11.0 eV, and can pull its centre too, which comes out at −4.40 eV, so neither is given as a value.", "Within 1.5 eV of the Fermi level the density of states, per eV and atom and averaged over about 0.1 eV, is highest (0.67) at −1.30 eV. Unaveraged, it is under 0.002, as in a gap or a very light band, from about +0.43 to +1.38 eV."]}, "run_times": {"this_property": ["Our DFT code, r²SCAN single point with density of states (8 atoms, 324 k-points, 1,870-point k-mesh for the density of states): 2.1 min on 16 vCPUs (AMD EPYC)."]}}